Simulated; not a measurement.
{"film": "amorphous In–Zn oxide (In:Zn = 1:2)", "defect": "one H in an oxygen vacancy", "method": "Plane-wave PAW DFT in VASP 6.6.1, with the potentials In_d, Ga_d_GW, Zn, O and H, at 450 eV, in a periodic amorphous cell of about 72 metal atoms, made self-consistent at the one k-point (¼, ¼, ¼). Each run begins with a rough one in PBEsol, which in a charged cell gives a BRMIX warning, as it starts from neutral atoms. Every run is a single point at a structure that r²SCAN relaxed in our DFT code, in a cell that a learned potential had quenched. A defect's structure is a minimum from a search about one site. It needn't be the lowest there, nor its charge the stable one. The cell has one defect for about 100 O, and a uniform background cancels any charge. Its O are matched to the perfect film's by the least movement, which also names any vacant site, and a distance from the defect is from the nearest of that site and its H. r²SCAN and LAK are meta-GGAs, and HSE06 is a screened hybrid. A quadrupole coupling, as NMR sees it, is C_Q = eQV_zz/h, where V_zz is the largest principal value in size of the electric field gradient at the nucleus, with the atoms at rest and no spin. η is that tensor's asymmetry, from 0 to 1, and near 1 the sign of C_Q means little. Q is 2.85783 for ²H, −25.58 for ¹⁷O, 772 for ¹¹⁵In, 107 for ⁷¹Ga and 122 for ⁶⁷Zn, in mb (Pyykkö, Mol. Phys. 116, 1328, 2018), the last good to 8%. The cores are frozen, so their polarisation is left out. The atoms described are any H, any hydroxyl's O, the nearest metal to any H on metal and, where electrons are trapped, the nearby metal or pair of metals whose spheres gain most s electrons in r²SCAN. Beside an H, those must also match the metals that hold the electrons in our DFT code. If that leaves no O or no metal, the most changed one is added, which is that within 4 Å whose 1s level the defect moves most, up or down. In, Ga and Zn count as bonded to O within 2.65, 2.35 and 2.5 Å, and to H within 2.45, 2.2 and 2.25, and H to O within 1.3. Sites with no such form, which can be most of them, give no value. Two sites that lead to one form count once, and a quantity is over those that have it in all its methods.", "film's_making": "The film is modelled by 7 cubic, periodic and stoichiometric cells of 156 atoms, with no surface and no hydrogen of their own. A learned potential cooled each from a melt, at 10 K/ps from 1,900 to 700 K, at no pressure. 1 more of this film's cells was dropped for beginning to crystallise. r²SCAN relaxed the cells to zero pressure, though a cube keeps a shear stress of about 1 GPa, and aged them: it put a vacancy (neutral, and +2) or a proton at each O, or a hydride beside each metal atom, relaxed, undid that and relaxed again, and kept any form that was over 0.04 eV lower with no O–O or metal–metal bond. A wider search can still find lower ones. A sputtered or ALD film isn't made so, and its structure may differ.", "known_errors": "Against PySCF's r²SCAN with all electrons in 11 small molecules, the gradients at In, Ga and Zn were on average 10 to 12% too small with the usual potentials, and 2 to 4% with semicore ones, which free the next s and p shells. With either they were about 4% too small at O, and 3% too large at H. In four cells of amorphous InGaZnO₄, semicore potentials raised In's by 10%, Ga's by 9% and Zn's by 4%. No value here is corrected for that. In five defects' cells with the usual potentials, a cutoff of 600 eV or four k-points moved an element's in r²SCAN by under 1% on average. No larger cell was tried, and no second code has repeated a film.", "lab_check": "Against seven measured couplings of Zn, Ga and O in crystalline oxides and hydroxides, r²SCAN's median miss was 20%, which misses our bar of 15%, LAK's 20% and HSE06's 18%. r²SCAN's were 20 to 26% too small at three Ga, 43% at the one Zn, and up to 17% too large at three O. With semicore potentials, which we tried afterwards, its median miss was 18%. We found none at In or H, or in a film.", "summary_of": "Quadrupole couplings", "density_g/cm³": 6.17, "cells": 7, "the size of ²H's C_Q at an H on metal at charge +1, in MHz": {"values": 21, "how_many_of_those_are_of_a_form_that": {"leaves a lasting rearrangement of the film": 4}, "mean": {"r²SCAN": 0.047, "LAK": 0.049, "HSE06": 0.049}, "standard_deviation": {"r²SCAN": 0.01, "LAK": 0.01, "HSE06": 0.01}, "least": {"r²SCAN": 0.028, "LAK": 0.029, "HSE06": 0.03}, "most": {"r²SCAN": 0.064, "LAK": 0.066, "HSE06": 0.066}, "mean_by_the_atom's_neighbours,_or_for_a_hydroxyl's_H_by_its_O's": {"InZn (4 values)": {"r²SCAN": 0.046, "LAK": 0.048, "HSE06": 0.048}, "InZn2 (4 values)": {"r²SCAN": 0.04, "LAK": 0.042, "HSE06": 0.042}, "Zn2 (6 values)": {"r²SCAN": 0.054, "LAK": 0.056, "HSE06": 0.056}, "Zn3 (3 values)": {"r²SCAN": 0.042, "LAK": 0.043, "HSE06": 0.044}}}, "the size of ²H's C_Q at an H on metal at charge −1 (with two electrons trapped on metals), in MHz": {"values": 24, "how_many_of_those_are_of_a_form_that": {"is shallow in r²SCAN, and may ionise in a larger cell": 22, "is of a sort that in HSE06 is almost never as stable as charge +1, except in Ga-rich films with no In": 24, "lies over another that a wider search found at its site": 9, "leaves a lasting rearrangement of the film": 4}, "mean": {"r²SCAN": 0.052, "LAK": 0.053, "HSE06": 0.054}, "standard_deviation": {"r²SCAN": 0.013, "LAK": 0.013, "HSE06": 0.013}, "least": {"r²SCAN": 0.029, "LAK": 0.031, "HSE06": 0.031}, "most": {"r²SCAN": 0.084, "LAK": 0.086, "HSE06": 0.087}, "mean_by_the_atom's_neighbours,_or_for_a_hydroxyl's_H_by_its_O's": {"In2Zn (3 values)": {"r²SCAN": 0.04, "LAK": 0.042, "HSE06": 0.042}, "InZn (7 values)": {"r²SCAN": 0.049, "LAK": 0.05, "HSE06": 0.051}, "Zn2 (10 values)": {"r²SCAN": 0.057, "LAK": 0.059, "HSE06": 0.059}}}, "the size of ¹¹⁵In's C_Q at a metal with a share of the trapped electrons at charge −1 (with two electrons trapped on metals), in MHz": {"values": 21, "how_many_of_those_are_of_a_form_that": {"is shallow in r²SCAN, and may ionise in a larger cell": 20, "is of a sort that in HSE06 is almost never as stable as charge +1, except in Ga-rich films with no In": 21, "lies over another that a wider search found at its site": 8, "leaves a lasting rearrangement of the film": 4}, "mean": {"r²SCAN": 258, "LAK": 263, "HSE06": 274}, "standard_deviation": {"r²SCAN": 63, "LAK": 64, "HSE06": 66}, "least": {"r²SCAN": 156, "LAK": 156, "HSE06": 170}, "most": {"r²SCAN": 418, "LAK": 418, "HSE06": 438}, "mean_by_the_atom's_neighbours,_or_for_a_hydroxyl's_H_by_its_O's": {"3 O (6 values)": {"r²SCAN": 303, "LAK": 310, "HSE06": 323}, "4 O (10 values)": {"r²SCAN": 232, "LAK": 237, "HSE06": 247}}}, "the size of ¹⁷O's C_Q at the most changed O within 4 Å at charge +1, in MHz": {"values": 21, "how_many_of_those_are_of_a_form_that": {"leaves a lasting rearrangement of the film": 4}, "mean": {"r²SCAN": 3.08, "LAK": 2.9, "HSE06": 3.23}, "standard_deviation": {"r²SCAN": 1.43, "LAK": 1.33, "HSE06": 1.51}, "least": {"r²SCAN": 1.2, "LAK": 1.18, "HSE06": 1.2}, "most": {"r²SCAN": 5.63, "LAK": 5.23, "HSE06": 5.9}, "mean_by_the_atom's_neighbours,_or_for_a_hydroxyl's_H_by_its_O's": {"In2Zn (4 values)": {"r²SCAN": 4.91, "LAK": 4.57, "HSE06": 5.19}, "In2Zn2 (7 values)": {"r²SCAN": 2.16, "LAK": 2.07, "HSE06": 2.23}, "InZn3 (5 values)": {"r²SCAN": 2.49, "LAK": 2.35, "HSE06": 2.64}}}, "the size of ¹⁷O's C_Q at the most changed O within 4 Å at charge −1 (with two electrons trapped on metals), in MHz": {"values": 24, "how_many_of_those_are_of_a_form_that": {"is shallow in r²SCAN, and may ionise in a larger cell": 22, "is of a sort that in HSE06 is almost never as stable as charge +1, except in Ga-rich films with no In": 24, "lies over another that a wider search found at its site": 9, "leaves a lasting rearrangement of the film": 4}, "mean": {"r²SCAN": 3.04, "LAK": 2.89, "HSE06": 3.17}, "standard_deviation": {"r²SCAN": 1.18, "LAK": 1.09, "HSE06": 1.22}, "least": {"LAK": 1.38}, "most": {"r²SCAN": 5.37, "LAK": 5.01, "HSE06": 5.62}, "mean_by_the_atom's_neighbours,_or_for_a_hydroxyl's_H_by_its_O's": {"In2Zn (3 values)": {"r²SCAN": 4.76, "LAK": 4.41, "HSE06": 4.95}, "In2Zn2 (7 values)": {"r²SCAN": 2.52, "LAK": 2.43, "HSE06": 2.65}, "InZn3 (6 values)": {"r²SCAN": 2.5, "LAK": 2.41, "HSE06": 2.61}, "Zn4 (3 values)": {"r²SCAN": 2.47, "LAK": 2.34, "HSE06": 2.56}}}, "the size of ⁶⁷Zn's C_Q at a metal with a share of the trapped electrons at charge −1 (with two electrons trapped on metals), in MHz": {"values": 19, "how_many_of_those_are_of_a_form_that": {"is shallow in r²SCAN, and may ionise in a larger cell": 17, "is of a sort that in HSE06 is almost never as stable as charge +1, except in Ga-rich films with no In": 19, "leaves a lasting rearrangement of the film": 2, "lies over another that a wider search found at its site": 8}, "mean": {"r²SCAN": 21.7, "LAK": 22.5, "HSE06": 22.7}, "standard_deviation": {"r²SCAN": 12.4, "LAK": 12.6, "HSE06": 12.6}, "least": {"r²SCAN": 7.4, "LAK": 7.0, "HSE06": 7.0}, "most": {"r²SCAN": 45.8, "LAK": 47.0, "HSE06": 47.4}, "mean_by_the_atom's_neighbours,_or_for_a_hydroxyl's_H_by_its_O's": {"2 O (4 values)": {"r²SCAN": 42.2, "LAK": 43.4, "HSE06": 43.5}, "3 O (15 values)": {"r²SCAN": 16.2, "LAK": 16.9, "HSE06": 17.1}}}, "the size of ⁶⁷Zn's C_Q at the nearest metal to an H on metal at charge +1, in MHz": {"values": 18, "how_many_of_those_are_of_a_form_that": {"leaves a lasting rearrangement of the film": 4}, "mean": {"r²SCAN": 18.6, "LAK": 18.9, "HSE06": 19.2}, "standard_deviation": {"r²SCAN": 6.1, "LAK": 6.3, "HSE06": 6.3}, "most": {"r²SCAN": 29.0, "LAK": 29.6, "HSE06": 29.6}}, "the size of ⁶⁷Zn's C_Q at the nearest metal to an H on metal at charge −1 (with two electrons trapped on metals), in MHz": {"values": 23, "how_many_of_those_are_of_a_form_that": {"is shallow in r²SCAN, and may ionise in a larger cell": 21, "is of a sort that in HSE06 is almost never as stable as charge +1, except in Ga-rich films with no In": 23, "lies over another that a wider search found at its site": 8, "leaves a lasting rearrangement of the film": 4}, "mean": {"r²SCAN": 16.4, "LAK": 16.8, "HSE06": 16.9}, "standard_deviation": {"r²SCAN": 4.1, "LAK": 4.2, "HSE06": 4.2}, "least": {"r²SCAN": 8.7, "LAK": 8.9, "HSE06": 8.9}, "most": {"r²SCAN": 24.1, "LAK": 24.5, "HSE06": 24.6}, "mean_by_the_atom's_neighbours,_or_for_a_hydroxyl's_H_by_its_O's": {"3 O and 1 H (17 values)": {"r²SCAN": 17.4, "LAK": 17.7, "HSE06": 17.8}, "4 O and 1 H (6 values)": {"r²SCAN": 13.6, "LAK": 14.1, "HSE06": 14.1}}}}